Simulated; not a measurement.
{"subject": "Segregation of B in place of Si to the coincidence interface of C54 TiSi2(001) with two sheets of graphene", "series": ["Guests in place of Si at the coincidence interface of C54 TiSi2(001) with two sheets of graphene, in which the guest changes", "B in place of Si at the interfaces of TiSi2 (C54), in which the other material or the faces that meet changes"], "method": "Plane-wave PAW r²SCAN+rVV10, at a cutoff of 390 eV, with no spin–orbit coupling, zero-point energy or entropy. The periodic cell has 111 sites and one guest for every 0.59 nm² of the interface, 8.2 Å from its images. Its size is fixed, and its second interface, whose atoms are held, is 16.0 Å away across the TiSi2. The learned potential PET-MAD proposed forms at the interface from 84 starts. r²SCAN+rVV10 relaxed 7 of those forms, mostly the likeliest to be lowest. The perfect crystal, in a cell of 96 sites, was searched likewise. Throughout, the perfect crystal included, the guest replaces one Si atom. It may prefer another sort of site, which isn't compared here. A guest beside a vacancy wasn't tried, and a large one may lie lower there. Nor was it tried on the sites of the C or inside that, where it may lie lower. Relaxations ran to 0.015 eV/Å, looser than the program's default, on 6 k-points with a Gaussian smearing of 0.25 eV. Each energy is a single point on 41 k-points, at a smearing of 0.15 eV, with a search for lower electronic states, extrapolated to no smearing. In those the program solves a few k-points and interpolates to the rest, which isn't its default, and the search's trials take a coarser mesh. The other cells' meshes are about as dense. The other methods are such single points on r²SCAN+rVV10's lowest structures, scaled to their own volume of TiSi2: rev-vdW-DF2 (390 eV, lengths × 1.0059) and RPBE+D4 (390 eV, lengths × 0.9936). Neighbours are an element's atoms up to 1.25 times as far as its nearest. A segregation energy is a form's energy less that of the guest's lowest form in the perfect crystal, so a negative one means that the interface binds it. Whether the guest would dissolve or precipitate isn't tested.", "known_errors": "In our tests on 6 cases at interfaces, twice the area moved the lowest segregation energy by 0.04 eV on average (8% of the mean size, and at most 0.11 eV), and the change in the work of separation by 0.07 eV on average (8% of the mean size, and at most 0.18 eV). Harder searches on other potentials found a form over 0.05 eV lower, in the bulk or at the interface, in none of 20 random cases, and on the faces in 4 of 20. None of those tests had a compound wire or SiO2. ", "lab_check": "Too few measurements could be compared to pass or fail our segregation energies at interfaces. Against the only one, a loosely measured enthalpy at Al's interface with Al₂O₃, r²SCAN bound the guest too weakly, by 57% of the measured size.", "clean_interface": {"method": "r²SCAN+rVV10", "surface_cells_of_wire_and_partner": [1, 4], "angle_between_their_shortest_lattice_vectors_deg": 0.1, "wire_strain_percent": 0, "partner_principal_strains_percent": [-2.8, -3.4], "wire_thickness_A": 16.0, "partner_thickness_A": 6.6, "wire_atoms_in_a_full_layer": 9, "wire_atoms_added_at_the_interface": 0, "wires_outer_layers": [{"atoms": 1, "spacing_from_the_partners_first_layer_A": 2.15}, {"atoms": 8, "spacing_from_the_partners_first_layer_A": 3.26}], "pairs_across_the_interface": {"Si-C": {"shortest_A": 3.19}, "Ti-C": {"shortest_A": 2.44, "within_2.83_A": {"pairs_per_nm2": 10.2, "mean_A": 2.48}}}, "work_of_parting_one_layer_within_the_wire_J_m2": 3.76, "found_by": "learned potentials' searches over translations and the number of the wire's formula units, with the lowest forms relaxed in r²SCAN+rVV10. The orientation and termination were chosen, and the interface was kept sharp.", "antisites": "The clean interface already has Si on a site of the crystal's Ti (2.0 Å from the plane). Sites here are named by their atoms in the clean cell. So a guest or vacancy in such an atom's place is really on the other sublattice, and its binding includes that antisite's removal, while the other element in its place restores the crystal's order."}, "in_the_perfect_crystal": [{"form": "in place of Si", "r²SCAN+rVV10": {"site_without_the_guest": {"neighbours": "5 Si at a mean 2.65 Å and 5 Ti at a mean 2.66 Å", "Voronoi_volume_A3": 13.9}, "guest_to_neighbours_A": {"Si": [2.34, 2.34, 2.54, 2.74, 2.75], "Ti": [2.48, 2.48, 2.72, 2.72, 2.74]}, "guest_Voronoi_volume_A3": 12.7, "largest_move_of_the_host_A": 0.17, "guest_Bader_charge_e": -0.9}}], "at_the_interface": [{"form": "in place of Si, 1.9 Å from the plane", "such_places_per_nm2": 1.7, "r²SCAN+rVV10": {"site_without_the_guest": {"neighbours": "2 Si at a mean 2.37 Å and 5 Ti at a mean 2.68 Å", "Voronoi_volume_A3": 17.4}, "guest_off_that_site_A": 0.48, "guest_to_neighbours_A": {"Si": [2.02, 2.05], "Ti": [2.29, 2.41, 2.5, 2.59]}, "guest_Voronoi_volume_A3": 14.2, "largest_move_of_the_host_A": 0.27, "guest_Bader_charge_e": -1.86, "segregation_energy_eV": -1.39}}, {"form": "off its site, 2.5 Å from the plane, with one Si site (the roomiest) left empty 1.8 Å away", "such_places_per_nm2": 1.7, "r²SCAN+rVV10": {"site_without_the_guest": {"neighbours": "5 Si at a mean 2.84 Å, 3 Ti at a mean 2.59 Å and 9 C at a mean 3.70 Å", "Voronoi_volume_A3": 18.5}, "guest_off_that_site_A": 1.77, "guest_to_neighbours_A": {"Si": [1.97, 1.99, 1.99], "Ti": [2.22, 2.41]}, "guest_Voronoi_volume_A3": 13.5, "largest_move_of_the_host_A": 0.31, "guest_Bader_charge_e": -2.14, "segregation_energy_eV": -1.11}}, {"form": "in place of Si, 2.4 Å from the plane", "such_places_per_nm2": 1.7, "r²SCAN+rVV10": {"site_without_the_guest": {"neighbours": "4 Si at a mean 2.68 Å and 3 Ti at a mean 2.58 Å", "Voronoi_volume_A3": 17.4}, "guest_off_that_site_A": 1.27, "guest_to_neighbours_A": {"Si": [2.01, 2.05, 2.11], "Ti": [2.34, 2.37, 2.49, 2.82]}, "guest_Voronoi_volume_A3": 13.7, "largest_move_of_the_host_A": 0.34, "guest_Bader_charge_e": -1.91, "segregation_energy_eV": -0.94}}, {"form": "off its site, 4.6 Å from the plane, with one Si site left empty 2.6 Å away", "such_places_per_nm2": 1.7, "r²SCAN+rVV10": {"site_without_the_guest": {"neighbours": "5 Si at a mean 2.67 Å and 3 Ti at a mean 2.81 Å", "Voronoi_volume_A3": 18.3}, "guest_off_that_site_A": 2.65, "guest_to_neighbours_A": {"Si": [2.01, 2.02, 2.04, 2.04], "Ti": [2.49, 2.5, 2.58, 2.66]}, "guest_Voronoi_volume_A3": 9.5, "largest_move_of_the_host_A": 0.68, "guest_Bader_charge_e": -2.34, "segregation_energy_eV": -0.93}}, {"form": "off its site, 4.5 Å from the plane, with one Si site left empty 1.5 Å away", "such_places_per_nm2": 1.7, "r²SCAN+rVV10": {"site_without_the_guest": {"neighbours": "5 Si at a mean 2.55 Å and 4 Ti at a mean 2.67 Å", "Voronoi_volume_A3": 13.7}, "guest_off_that_site_A": 1.54, "guest_to_neighbours_A": {"Si": [2.02, 2.07, 2.09, 2.11], "Ti": [2.44, 2.54, 2.54, 2.82]}, "guest_Voronoi_volume_A3": 10.7, "largest_move_of_the_host_A": 0.76, "guest_Bader_charge_e": -2.1, "segregation_energy_eV": -0.66}}, {"form": "off its site, 2.3 Å from the plane, with one Si site left empty 1.6 Å away", "such_places_per_nm2": 1.7, "r²SCAN+rVV10": {"site_without_the_guest": {"neighbours": "4 Si at a mean 2.70 Å, 4 Ti at a mean 2.67 Å and 9 C at a mean 3.65 Å", "Voronoi_volume_A3": 16.7}, "guest_off_that_site_A": 1.55, "guest_to_neighbours_A": {"Si": [2.13, 2.13, 2.42, 2.45], "Ti": [2.23, 2.41, 2.62, 2.71]}, "guest_Voronoi_volume_A3": 13.7, "largest_move_of_the_host_A": 0.3, "guest_Bader_charge_e": -1.32, "segregation_energy_eV": -0.45}}, {"form": "in place of Si, 3.8 Å from the plane (the tightest site)", "such_places_per_nm2": 1.7, "r²SCAN+rVV10": {"site_without_the_guest": {"neighbours": "5 Si at a mean 2.58 Å and 5 Ti at a mean 2.68 Å", "Voronoi_volume_A3": 13.5}, "guest_to_neighbours_A": {"Si": [2.17, 2.37, 2.46, 2.52, 2.61], "Ti": [2.43, 2.49, 2.72, 2.79, 2.82]}, "guest_Voronoi_volume_A3": 12.1, "largest_move_of_the_host_A": 0.29, "guest_Bader_charge_e": -0.96, "segregation_energy_eV": -0.41}}], "lowest_form": {"segregation_energy_eV": {"r²SCAN+rVV10": -1.39, "rev-vdW-DF2": -1.21, "RPBE+D4": -1.45}, "agreement": "The methods agree on the sign. In r²SCAN+rVV10, rev-vdW-DF2 and RPBE+D4 the interface binds the guest. They span 0.24 eV, or 17% of the largest."}, "structure": {"about": "The lowest form at the interface, relaxed in r²SCAN+rVV10, in Å, from the guest outwards. The interface is normal to z.", "cell": [[7.103, 4.125, 0.0], [-7.145, 4.125, 0.0], [0.772, -0.391, 22.646]], "atoms": "B 0.00 0.00 0.00; Si -1.09 -0.85 -1.47; Si 1.33 0.58 -1.44; Ti -1.43 0.85 1.57; Ti 1.29 1.91 0.71; Ti -1.03 -2.18 0.68; Ti -1.10 1.87 -1.41; Ti 1.33 -2.18 -1.34; Si -3.36 -0.91 0.70; C -0.07 0.01 3.55; Si -1.02 3.36 0.72; Si 0.14 1.24 -3.56; Si 3.65 0.76 0.75; C -1.27 -0.68 3.53; C -0.08 1.39 3.55; Si 1.28 3.29 -1.47; Si -3.51 0.39 -1.51; Si 0.12 -1.53 -3.54; C 1.12 -0.68 3.73; Si -3.46 1.91 0.33; Si 3.78 -0.66 -1.46; Ti -2.24 -0.14 -3.60; Ti 2.49 -0.13 -3.57; C -1.26 -2.06 3.64; C 1.11 2.08 3.71; Ti 3.69 1.93 -1.51; C -1.28 2.08 3.70; C 1.12 -2.05 3.79; C -2.46 0.01 3.72; C 2.29 0.01 3.92; C -0.07 -2.74 3.71; C 2.29 1.39 3.88; C -2.47 1.39 3.82; Si -2.31 2.58 -3.58; Si 2.45 2.60 -3.62; C 1.09 3.45 3.83; C 2.30 -2.74 3.95; C 3.48 -0.67 4.02; Ti 0.10 3.98 -3.60; C -3.64 -0.68 3.89; C 3.47 2.08 3.94; C 3.49 -2.05 3.98; Ti 0.13 -0.14 -5.71; Si -5.89 0.36 0.62; Si -4.62 1.27 -3.55; C 4.67 0.02 3.96; C 4.66 1.39 3.87; C -4.83 0.01 3.94; Si 4.93 1.24 -3.61; Si -2.22 1.26 -5.71; Si 6.07 0.50 -1.43; Si 0.09 2.59 -5.71; Si -2.27 -1.54 -5.72; Si 2.53 1.25 -5.72; Si 0.18 -2.87 -5.71; Si 2.47 -1.53 -5.71; C 5.86 -0.67 3.83; C -0.27 0.14 7.11; C -0.26 -1.23 7.12; C 0.92 0.83 7.15; C -1.46 0.83 7.13; Ti -4.62 -0.13 -5.72; C 0.93 -1.92 7.16; C 2.11 0.14 7.21; Ti 4.88 -0.15 -5.73; C 0.91 2.20 7.16; C -1.44 -1.92 7.15; C 2.12 -1.23 7.21; C -1.47 2.21 7.15; C -2.64 0.14 7.17; C -0.28 2.89 7.15; C -2.63 -1.23 7.19; Si -1.10 0.54 -7.83; C 0.94 -3.29 7.18; C 3.29 0.83 7.24; Si 1.36 -0.82 -7.84; C 7.04 0.01 3.81; C 2.10 2.89 7.20; C 3.31 -1.92 7.22; Ti 1.31 1.92 -7.84; C -3.83 0.83 7.20; Ti -1.05 -2.21 -7.84; C 3.28 2.21 7.22; C 4.48 0.14 7.22; Si -1.03 3.30 -7.84; C 4.49 -1.23 7.21; Si -3.39 -0.82 -7.84; Si 3.65 0.54 -7.84; Ti -3.44 1.92 -7.84; C -5.02 0.14 7.21; C 5.67 0.83 7.17; Si -5.85 0.54 -7.84; C 6.86 0.14 7.16; Si -1.03 -0.81 -9.96; Si 1.30 0.53 -9.97; Ti -1.07 1.92 -10.00; Ti 1.33 -2.20 -10.01; Si -3.45 0.53 -9.96; Si 1.32 3.32 -9.96; Si 1.01 0.81 10.56; Ti -1.47 -0.53 10.52; Si 3.72 -0.81 -9.97; Si 0.79 -1.86 10.57; Ti 3.68 1.92 -10.01; Si -1.59 2.25 10.56; Ti 3.28 -0.53 10.52; Ti 0.89 3.59 10.52; Si -3.73 0.80 10.57; Si 3.14 2.26 10.57; Si 6.05 0.52 -9.96; Si 5.77 0.80 10.57"}, "run_times": ["r²SCAN+rVV10 stresses of the perfect crystal, for its lattice, in the DFT code (6 atoms): 131 s on 16 vCPUs (AMD EPYC).", "relaxations with the learned potential PET-MAD, which propose the guest's sites, 2 runs (96 to 111 atoms): 129 to 533 s each on 16 vCPUs (AMD EPYC).", "r²SCAN+rVV10 relaxation, 14 runs (96 to 111 atoms): 55 to 552 s each on 8 vCPUs (AMD EPYC, Intel Xeon).", "r²SCAN+rVV10 single point, with a search for lower electronic states, in the DFT code, 10 runs (96 to 111 atoms): 358 to 821 s each on 8 vCPUs (AMD EPYC, Intel Xeon).", "rev-vdW-DF2 stresses of the perfect crystal, for its lattice, in the DFT code (6 atoms): 64 s on 16 vCPUs (AMD EPYC).", "rev-vdW-DF2 single point, with a search for lower electronic states, in the DFT code, 4 runs (96 to 111 atoms): 275 to 534 s each on 8 vCPUs (AMD EPYC, Intel Xeon).", "RPBE+D4 stresses of the perfect crystal, for its lattice, in the DFT code (6 atoms): 67 s on 16 vCPUs (AMD EPYC).", "RPBE+D4 single point, with a search for lower electronic states, in the DFT code, 4 runs (96 to 111 atoms): 168 to 508 s each on 8 vCPUs (AMD EPYC, Intel Xeon)."]}